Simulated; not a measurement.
{"formula": "Cr3Ir", "space_group": "Pm-3n", "property": "relaxed structure and ground state", "method": {"name": "MS2", "program": "VASP 6.6.1", "in_general": "The crystal is relaxed with density functional theory in VASP, a plane-wave PAW code, using MS2, a meta-GGA functional, with spin. DFT starts from a learned potential's guess (PET-MAD or PET-OMat) where that lies near the starting structure, and from the starting structure too where the guess goes far. A few collinear magnetic orders are tried wherever a moment survives, and the relaxation keeps the starting symmetry unless such an order lowers it. All this is at 0 K, for perfectly ordered crystals, without zero-point energy, spin–orbit coupling, a Hubbard U or long-range dispersion forces. VASP gives the energies, forces and stresses, and our own optimiser moves the atoms and the cell, with the stress corrected for the finite cutoff. In our tests, runs on one structure settled in states up to 0.17 eV per atom apart, and volumes were up to 8% too small.", "caveats": ["In our tests on magnetic metals, MS2's runs in VASP on one structure settled in states up to 0.17 eV per atom apart."]}, "values": {"volume_Å3_per_atom": 12.7, "density_g_per_cm3": 11.38, "formation_energy_eV_per_atom": -0.059, "band_gap_eV": 0.0, "magnetic_order": "antiferromagnetic", "net_spin_moment_μB_per_formula_unit": 0.0, "largest_atomic_spin_moment_μB": 1.4}, "structure": {"cell": {"a": 4.666}, "sites": [["Cr", "6c", 0.25, 0, 0.5], ["Ir", "2a", 0, 0, 0]], "relaxed_in": "MS2", "starting_structure": "a measured one from the Crystallography Open Database", "before_relaxation": {"space_group": "Pm-3n", "cell": {"a": 4.685}, "sites": [["Cr", "6c", 0.25, 0, 0.5], ["Ir", "2a", 0, 0, 0]]}}, "measured": ["Measured at an unlisted temperature: a = 4.685 Å (Flükiger et al., Journal of Physics and Chemistry of Solids 32, 459, 1971; COD 1524369). The relaxed volume is 1.2% smaller."], "notes_on_the_results": {"notes": ["Relaxed Cr₃Ir: space group Pm-3n, 8 atoms in the primitive cell, 12.70 Å³ per atom, 11.38 g/cm³", "Neighbours: Cr has 10 Cr (2 at 2.33 and 8 at 2.86 Å) and 4 Ir at 2.61 Å. Ir has 12 Cr at 2.61 Å [icosahedron].", "Formation energy: −0.059 eV per atom, from antiferromagnetic bcc Cr (space group Im-3m) and fcc Ir (space group Fm-3m).", "Magnetism: antiferromagnetic, with no net moment. Spins are opposed in all of the Cr–Cr pairs at 2.33 Å and in half at 2.86 Å. The spins form alternating (111) layers, 1.3 Å apart. The moments within atomic spheres, whose radii are about 0.4 of each atom's shortest bond and so grow with it, are Cr ±1.40 μB.", "This is the lowest state found from 24 collinear starts. On one structure close to the final one, rougher runs with fewer k-points give the states these energies in meV per Cr, by the share of Cr–Cr pairs that are opposed: this order (all at 2.33 Å and half at 2.86 Å), −144; 2/3 at 2.33 Å and 2/3 at 2.86 Å, −54; none at 2.33 Å and 2/3 at 2.86 Å (0.8 μB on Cr and 0.1 μB on Ir), −5.7; half at 2.33 Å and half at 2.86 Å (1.0 μB on Cr), −4.9; parallel (0.8 μB on Cr and 0.3 μB on Ir), 0. With each relaxed and with the full k-points, this state lies 143 meV per Cr below parallel spins. The list leaves out further states, from −0.6 up.", "Parallel spins gain 68 meV per Cr over the state without moments, to which they first led, when they are relaxed from the opposed order's symmetrised structure and larger moments. The comparison of the orders is with that state.", "This order strains the crystal by up to 0.8%, which is averaged out in the structure above.", "Band gap (MS2): none, so it is a metal. The density of states at the Fermi level, averaged over about 0.1 eV, is 0.53 per eV per atom."]}, "run_times": {"this_calculation": ["VASP, MS2 single point, 20 runs: from 4.5 min (8 atoms, 256 k-points, light settings) to 3.0 h (8 atoms, 500 k-points, spin-polarised) on 4 vCPUs, summing to 9.1 h.", "VASP, MS2 single point, 9 runs (spin-polarised): from 6.5 min (8 atoms, 500 k-points) to 17 min (16 atoms, 128 k-points, light settings) on 16 vCPUs, summing to 1.8 h.", "The learned potential PET-OMat, finite-difference Hessian to precondition DFT's relaxation, 10 runs: from 8 s to 12 s (both of those: 8 atoms) on 4 vCPUs, summing to 98 s.", "VASP, MS2 relaxation, 8 runs: from 5.5 min (8 atoms, 500 k-points, 3 steps) to 4.7 h (16 atoms, 175 k-points, spin-polarised, 7 steps) on 16 vCPUs, summing to 8.7 h.", "VASP, MS2 relaxation (16 atoms, 5×5×5 k-mesh, spin-polarised, 8 steps): 2.4 h on 32 vCPUs (AMD EPYC).", "VASP, MS2 relaxation, with its SCF unconverged, 2 runs (8 atoms, 256 k-points, spin-polarised): 59 to 61 min each on 16 vCPUs (Intel Xeon).", "VASP, check of an input that wasn't run, unfinished: 1 s on 16 vCPUs (Intel Xeon).", "VASP, MS2 single point with band energies (8 atoms, 500 k-points, bands at 125 k-points, spin-polarised): 10 min on 16 vCPUs (Intel Xeon).", "Together these used 315 vCPU-hours."]}}